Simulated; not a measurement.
{"formula": "Nb2CrB2", "space_group": "P4/mbm", "property": "magnetic ground state among collinear orders", "method": {"name": "r²SCAN", "program": "dft", "known_error": "On metals of V to Ni other than oxides and halides in our tests, it told rightly whether a magnet has a net moment or is an antiferromagnet in 82 of 96, made strong magnets' net moments 14% too large on average, and gave moments to 13 of 22 that have no magnetic order."}, "notes": ["The moments are spins alone, and a site's is that within a sphere whose radius is about 0.4 of its atom's shortest bond.", "Moments that are too large can reverse the polarisation's sign, as they do in iron.", "r²SCAN puts the magnetic metals Cr, Fe and Co too low in energy beside many of their compounds, so one that has been made can seem unstable, most of all where that element is among its competing phases.", "In our tests r²SCAN made most magnetic metals' net moments too large, a few by over half. A weak moment can be several times too large, and even a large one may not be real."], "caution": "Some of these results are doubtful; see the notes after them.", "values": {"magnetic_order": "ferromagnetic", "kind_of_order_is_decided_in_this_method": false, "net_moment_μB_per_formula_unit": 0.16, "magnetisation_T": 0.033, "site_moments_μB": {"Nb": -0.06, "Cr": 0.34}, "spin_polarisation_at_fermi_level_percent": -35, "list_of_orders": [{"order": "no moments", "energy_meV_per_magnetic_atom": -0.1}, {"order": "parallel spins", "energy_meV_per_magnetic_atom": 0}]}, "structure": {"cell": {"a": 5.937, "c": 3.24}, "sites": [["Nb", "4g", 0.1811, 0.6811, 0], ["Cr", "2b", 0, 0, 0.5], ["B", "4h", 0.39, 0.89, 0.5]], "relaxed_in": "r²SCAN", "starting_structure": "a calculated one from the Materials Project"}, "ground_state": {"method": "r²SCAN", "program": "dft", "energy_above_hull_meV_per_atom": 23}, "notes_on_the_results": {"notes": ["By their coarse meshes of k-points, the list's energies can be several meV off.", "The polarisation is averaged over about 0.1 eV, and is negative since it favours the minority spin.", "The magnetic order is undecided, since the lowest states are too close to rank with confidence. The values are for one of them. DFT often gives a metal weak moments that the real one lacks, so this one's may not be real.", "This is the lowest state found from 14 collinear starts. The list's distances and energies, per Cr, are from rougher runs with fewer k-points, on the structure relaxed from parallel spins. With the two compared states relaxed and with the full k-points, the best other state lies 1.8 meV per Cr higher."]}}